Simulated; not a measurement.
{"formula": "BaSm2Te4", "space_group": "Pnma", "property": "orbital make-up of the electronic states", "method": {"name": "r²SCAN+rVV10, with Löwdin's projections of the states", "program": "our DFT code", "known_error": "In our tests on 61 crystals, our DFT code and VASP agreed within 0.05 eV on a centre and 1 point on a share nine times in ten, but another choice of orbitals often changes a share by 10 to 60% of itself, and typically moves a centre by 0.1 eV, or by 0.3 for an early metal's d and 0.7 for a metal's p."}, "notes": ["Our DFT code projects the states on free atoms' orbitals, made orthogonal by Löwdin's method, and our own script averages over energy, so counts and shares are approximate.", "A shell's centre is the mean energy of the middle 80% of its filled states, over all its element's atoms, and its marks are the means around their 10% and 90% points. Its count includes its share of the bonds, so a formally empty shell has one too.", "Energies are from the valence-band top, and states are counted down to −17 eV. A shell may have gaps between its marks, so its centre is a mean and needn't be a level. Weight in a distant band can pull a mark far out, and the centre too.", "The shares of the highest filled and the lowest empty state are means over any states that are degenerate with them. Those within 0.3 eV can differ, since a flatter band nearby can outweigh that state.", "The rest of the states lies in shells that aren't named, such as most elements' outer s, or in no orbital, as between the atoms. Most metals' empty p shells aren't projected on, so their neighbours' counts and shares take in part of that weight.", "The empty d shell of Ba is projected on for the shares, and not for the counts.", "The d shells of Ba and Sm are wide enough to take in part of the neighbours' states, so their weight in the filled states can be too high.", "These states are calculated without spin–orbit coupling, which would split Ba 5p and Te 5p.", "The remaining notes are on the crystal's structure and ground state.", "Sm is calculated as trivalent, with its 4f electrons held in the core, so their moment and levels are left out. Its PAW file is pslibrary's, regenerated with an added f projector that was set by agreement with VASP.", "Sm's empty 4f level may really lie below the conduction band, and narrow the gap.", "Without spin–orbit coupling, a narrow gap in r²SCAN+rVV10 of a compound of Sb, Te, Hg or Tl can be too wide as well as too narrow.", "With spin–orbit coupling a gap in r²SCAN+rVV10 is usually too narrow, so it needn't be nearer the real one than the gap without.", "The ground state's values with spin–orbit coupling are our DFT code's without it, plus the changes that VASP finds in r²SCAN, since our DFT code can't add it with our PAW files that hold 4f electrons in the core."], "caution": "The crystal's structure or ground state is in some doubt; see the notes after the results.", "structure": {"cell": {"a": 13.785, "b": 4.522, "c": 16.407}, "sites": [["Ba", "4c", 0.24, 0.25, 0.1678], ["Sm", "4c", 0.0638, 0.25, 0.3916], ["Sm", "4c", 0.0802, 0.25, 0.9028], ["Te", "4c", 0.0898, 0.25, 0.5789], ["Te", "4c", 0.2936, 0.25, 0.8329], ["Te", "4c", 0.369, 0.25, 0.5287], ["Te", "4c", 0.4751, 0.25, 0.2835]], "relaxed_in": "r²SCAN+rVV10", "starting_structure": "a measured one from the Crystallography Open Database"}, "values": {"filled_shells": {"Ba 5p": {"electrons_per_atom": 6.0, "centre_eV": -13.31, "lower_mark_eV": -13.4, "upper_mark_eV": -12.9}, "Sm 5d": {"electrons_per_atom": 1.9, "centre_eV": null, "lower_mark_eV": null, "upper_mark_eV": -1.1}, "Te 5s": {"electrons_per_atom": 1.7, "centre_eV": -10.3, "lower_mark_eV": -10.7, "upper_mark_eV": -10.0}, "Te 5p": {"electrons_per_atom": 4.8, "centre_eV": -1.91, "lower_mark_eV": -3.1, "upper_mark_eV": -0.8}}, "shares_within_0.3_eV_of_the_valence_band_top_percent": {"Te 5p": 92, "Sm 5d": 5, "Ba 5d": 1, "the rest": 2}, "shares_within_0.3_eV_of_the_conduction_band_bottom_percent": {"Sm 5d": 62, "Ba 5d": 25, "Te 5p": 6, "the rest": 7}, "shares_of_the_highest_filled_state_percent": {"Te 5p": 94, "Sm 5d": 3, "the rest": 2}, "shares_of_the_lowest_empty_state_percent": {"Sm 5d": 62, "Ba 5d": 27, "Te 5p": 3, "the rest": 8}}, "ground_state": {"method": "r²SCAN+rVV10", "program": "our DFT code", "energy_above_hull_meV_per_atom": 0, "magnetic_order_without_4f_moments": "none"}, "notes_on_the_results": {"notes": ["Part of Sm 5d lies far down, among the s bands, which pull its lower mark down to −8.6 eV, and can pull its centre too, which comes out at −2.61 eV, so neither is given as a value.", "The highest energy at which Ba 5p holds most of the states is −13.16 eV, and the next band begins 2.05 eV above that.", "The remaining notes are on the crystal's structure and ground state.", "The ground state's band edges weren't searched for again with spin–orbit coupling, so its gap with that may be too wide."]}, "run_times": {"this_property": ["Our DFT code, r²SCAN+rVV10 single point with density of states, 2 runs (28 atoms, 54 k-points, 192-point k-mesh for the density of states): 3.5 min each on 16 vCPUs (AMD EPYC).", "Of these, the runs added for the analysis of the shells (methods run: r²SCAN+rVV10) used 56 vCPU-minutes.", "Of these, the runs added for the analysis of the band edges (methods run: r²SCAN+rVV10) used 56 vCPU-minutes.", "A calculation may also rest on runs that weren't added for it."]}}